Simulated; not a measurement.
{"material": "amorphous SiO₂/largely crystalline HfO₂ with an oxide layer of 50% Ba and 50% Tl, at 10.9×10¹⁴ cations/cm²", "family": "thinner and thicker dipole layers between amorphous silica and largely crystalline hafnia", "design": {"dopant": "Tl", "codopant": "Ba", "share": 50, "cations": 12}, "added_cations_1e14_per_cm2": {"Ba": 5.44, "Tl": 5.44}, "method": "Learned potentials made this structure. NEP89 quenched the two films, and PET-MAD relaxed them, and then, with every mass set to 25 u, melted the middle of the stack at 5000 K, held it at 3200 K for 4.5 ps, cooled it to 1400 K in 9 ps and then to 100 K, and relaxed it. r²SCAN at 500 eV (PAW, Γ point, dipole correction) then relaxed it for up to 12 steps, towards 0.12 eV/Å. Atoms tagged 0 stayed where the potentials put them, and those tagged 2 moved as one body. The undoped stacks' and crystalline oxides' values were calculated beforehand in the DFT code, with the same PAW files. A threshold shift is the vacuum step of a blank, which is the same stack with a layer of HfO₂, less this stack's. The blank's layer has as many cations as this one. What HSE06 adds to the blank is taken from a blank with eight. No cell was tested for whether bonds still join the silica to the hafnia.", "check_against_measurements": "At this dose the method failed its check. With La, Al and Y, mean shifts from the blank were 0.37 V off, where predicting no shift gives 0.29, though the three came out in the measured order. From the stack with no layer, which wasn't the check's zero, they were 0.20 V off. The measured values were interpolated or scaled from other doses, and the other elements and quantities are unchecked at this one. No measured shift was compared for Ba. No measured shift was compared for Tl.", "limits": "There is no silicon channel, gate metal or fixed charge, and the layer was put at the interface by hand. The potentials have no explicit long-range electrostatics. PET-MAD's energies favour large dipoles more than r²SCAN's do, so it probably exaggerates differences between layers. The slab's free faces can set its gap. The melt's height is fixed by an assumed volume for each oxide, which the added thickness mostly repeats.", "note": "This is one small glass. Its step scatters from glass to glass by 0.6 to 1.2 V, depending on the layer, so only the mean of many is a prediction. A state's shares are as the DFT code divides it among the atoms, and another division would give other shares.", "zero_of_the_shifts": "The blank only adds HfO₂ to HfO₂, which should shift nothing, yet its vacuum step lies 0.41 ± 0.05 V from that of the stack with no layer, for an unknown cause. So the zero of these shifts is unsure by about that much, and those from the blank were mostly more negative than the measured ones.", "threshold_shift_of_all_cells_V": {"mean": -1.543, "standard_error": 0.081, "cells": 124, "mean_from_the_stack_with_no_layer": -1.138}, "r2SCAN": {"vacuum_step_hafnia_less_silica_eV": -1.556, "slab_gap_eV": 3.027, "highest_filled_state_shares": {"O": 0.62, "Si": 0.02, "Hf": 0.01, "Ba": 0.02, "Tl": 0.32}, "lowest_empty_state_shares": {"O": 0.26, "Si": 0.01, "Hf": 0.02, "Ba": 0.06, "Tl": 0.66}, "threshold_shift_V": -0.248, "largest_force_left_eV_per_angstrom": 0.103, "dopants": {"Ba": {"effective_coordination_number": 5.46, "oxygen_bond_angstrom": 2.72, "share_of_its_oxygens_on_Si": 0.64, "share_of_its_oxygens_on_Hf": 0.36}, "Tl": {"effective_coordination_number": 2.87, "oxygen_bond_angstrom": 2.507, "share_of_its_oxygens_on_Si": 0.67, "share_of_its_oxygens_on_Hf": 0.44}}, "Si_O_Si_bridges": 41, "oxygens_on_one_Si": 14, "O_O_bonds": 0}, "structure_from_the_learned_potentials": {"cell_angstrom": [10.5, 10.5, 31.0], "elements": "O O Si O O O O O O Si Si O Si Si Si O O O Si O O O Si O O O Si Si O O Si O O O Si O Si O O Si O O O O O Si O Si O Si Si O O Si Si Si O O O O O Si O O O O Si Si O O O O Hf Hf O Hf O O Hf O Hf O O Hf Hf O Hf O Hf O O O O O O Hf O O O O O Hf O Hf O O Hf Hf O O Hf O O O O O O O O O Hf O O O O Hf O O Hf Hf Hf O O Hf O Hf Hf O O O O O Hf O Ba O Ba Tl Tl O Ba Ba O O Tl O Ba O Tl O O O Tl Ba Tl", "tags": "100001000111110101000100000111101001000111011101100111001001000100101010111212121111222121222211111122111121212122212122121122121111222222221122111111111111111111111", "positions_angstrom": [[5.228, 4.341, 10.233], [2.27, 1.735, 8.47], [4.449, 5.534, 6.273], [8.019, 7.15, 5.28], [8.524, 3.012, 6.505], [0.284, 4.745, 10.652], [5.318, 6.712, 5.532], [0.569, 9.319, 8.72], [6.514, 10.289, 7.77], [1.983, 1.899, 10.087], [8.936, 10.207, 13.995], [5.604, 8.745, 9.619], [2.954, 7.058, 11.765], [5.183, 1.331, 12.075], [6.81, 8.898, 8.588], [6.773, 1.633, 12.028], [5.598, 1.404, 5.907], [8.307, 9.134, 9.244], [6.651, 0.181, 6.172], [6.735, 7.722, 7.478], [9.37, 0.597, 7.924], [4.81, 0.569, 13.451], [8.494, 4.187, 7.617], [1.124, 5.967, 8.396], [9.398, 8.479, 6.971], [2.342, 7.92, 7.249], [1.857, 1.486, 6.882], [9.961, 3.427, 10.21], [2.723, 3.345, 10.436], [10.444, 10.029, 14.591], [8.179, 2.308, 12.509], [7.057, 4.287, 8.318], [9.788, 7.112, 10.129], [2.818, 5.676, 6.179], [5.484, 4.293, 8.662], [3.621, 5.515, 11.844], [4.62, 2.615, 6.405], [8.17, 0.663, 5.735], [8.886, 5.684, 7.201], [4.238, 9.517, 10.11], [8.495, 8.903, 13.125], [3.77, 8.394, 11.216], [1.88, 10.378, 6.651], [4.821, 0.4, 10.775], [0.382, 2.126, 10.295], [0.533, 6.184, 9.903], [4.791, 5.529, 7.868], [0.974, 4.426, 18.564], [7.406, 4.993, 16.463], [1.972, 9.331, 7.884], [1.638, 6.504, 6.929], [8.734, 3.155, 11.225], [2.357, 7.484, 13.18], [3.961, 4.035, 11.202], [9.27, 1.555, 6.601], [6.573, 7.714, 5.858], [1.378, 5.543, 19.771], [0.367, 1.914, 6.324], [4.869, 4.063, 5.673], [4.45, 2.831, 12.217], [4.868, 2.918, 8.007], [9.285, 6.987, 6.319], [3.149, 9.836, 8.876], [7.996, 3.312, 13.75], [9.59, 3.572, 8.645], [6.321, 9.27, 5.386], [2.606, 3.528, 16.007], [9.541, 9.507, 8.227], [2.234, 0.73, 11.152], [3.066, 2.214, 6.085], [1.784, 6.935, 10.655], [0.346, 6.641, 5.927], [4.881, 4.061, 21.466], [8.368, 4.342, 21.547], [9.922, 8.573, 21.543], [3.149, 0.698, 24.183], [6.678, 0.495, 22.121], [8.399, 9.79, 23.704], [5.06, 9.858, 21.503], [6.648, 7.385, 25.717], [10.048, 1.817, 20.39], [8.483, 0.468, 19.969], [0.896, 3.164, 19.586], [6.699, 1.893, 19.67], [10.149, 5.946, 24.194], [3.145, 4.572, 25.668], [8.402, 3.281, 25.29], [8.96, 7.282, 16.088], [4.9, 8.533, 25.288], [3.412, 7.017, 18.199], [1.4, 7.062, 23.902], [4.898, 1.816, 23.897], [4.899, 7.064, 23.899], [3.147, 9.822, 25.651], [6.956, 8.548, 21.296], [8.366, 9.874, 21.652], [3.005, 5.717, 21.973], [8.502, 3.076, 19.878], [6.959, 1.584, 17.79], [8.387, 5.895, 20.088], [10.147, 7.384, 25.717], [3.149, 5.945, 24.194], [3.165, 0.023, 21.924], [1.465, 4.241, 21.644], [6.774, 7.185, 18.37], [10.131, 0.558, 22.094], [6.648, 5.948, 24.191], [8.485, 6.177, 17.632], [10.153, 2.131, 25.71], [5.432, 0.255, 19.814], [8.399, 8.536, 25.289], [2.178, 4.118, 17.551], [8.404, 4.54, 23.711], [1.403, 1.816, 23.892], [1.394, 9.787, 23.704], [6.678, 3.167, 21.643], [6.651, 9.828, 25.66], [1.668, 8.07, 20.553], [4.904, 9.788, 23.705], [10.154, 4.574, 25.668], [1.287, 9.816, 21.496], [3.149, 2.128, 25.717], [6.674, 5.695, 22.045], [10.14, 4.9, 17.839], [4.894, 4.538, 23.711], [4.898, 3.281, 25.292], [4.617, 8.105, 20.619], [6.649, 4.574, 25.662], [3.192, 6.811, 20.116], [6.494, 6.873, 20.358], [10.29, 7.04, 20.368], [4.909, 5.584, 20.077], [8.398, 7.065, 23.9], [10.151, 0.696, 24.184], [6.649, 2.134, 25.713], [1.399, 8.531, 25.288], [6.649, 0.699, 24.185], [3.151, 7.382, 25.72], [10.148, 9.826, 25.659], [8.4, 1.816, 23.897], [0.942, 0.412, 19.92], [3.081, 3.133, 21.582], [1.402, 3.28, 25.29], [1.399, 4.536, 23.709], [8.17, 5.977, 14.082], [5.095, 3.098, 19.606], [4.961, 4.986, 17.466], [5.96, 8.937, 13.756], [0.739, 8.151, 16.107], [3.141, 4.854, 15.253], [6.198, 2.148, 15.407], [2.107, 0.883, 13.742], [10.168, 3.182, 21.881], [9.672, 7.731, 18.663], [4.521, 8.915, 17.577], [1.354, 2.807, 15.294], [0.063, 9.05, 11.464], [7.78, 0.051, 15.088], [1.298, 5.569, 14.095], [9.143, 1.027, 12.922], [10.214, 5.714, 22.0], [3.838, 2.535, 16.31], [9.558, 2.705, 16.09], [8.14, 9.716, 17.551], [3.248, 1.495, 18.791]]}, "structure_after_r2SCAN": {"cell_angstrom": [10.5, 10.5, 31.0], "elements": "O O Si O O O O O O Si Si O Si Si Si O O O Si O O O Si O O O Si Si O O Si O O O Si O Si O O Si O O O O O Si O Si O Si Si O O Si Si Si O O O O O Si O O O O Si Si O O O O Hf Hf O Hf O O Hf O Hf O O Hf Hf O Hf O Hf O O O O O O Hf O O O O O Hf O Hf O O Hf Hf O O Hf O O O O O O O O O Hf O O O O Hf O O Hf Hf Hf O O Hf O Hf Hf O O O O O Hf O Ba O Ba Tl Tl O Ba Ba O O Tl O Ba O Tl O O O Tl Ba Tl", "tags": "100001000111110101000100000111101001000111011101100111001001000100101010111212121111222121222211111122111121212122212122121122121111222222221122111111111111111111111", "positions_angstrom": [[5.236, 4.363, 10.235], [2.27, 1.735, 8.47], [4.449, 5.534, 6.273], [8.019, 7.15, 5.28], [8.524, 3.012, 6.505], [0.264, 4.765, 10.658], [5.318, 6.712, 5.532], [0.569, 9.319, 8.72], [6.514, 10.289, 7.77], [1.993, 1.945, 10.082], [8.789, 10.233, 13.865], [5.609, 8.74, 9.621], [2.95, 7.103, 11.745], [5.104, 1.36, 12.005], [6.81, 8.898, 8.588], [6.693, 1.682, 12.006], [5.598, 1.404, 5.907], [8.306, 9.134, 9.238], [6.651, 0.181, 6.172], [6.735, 7.722, 7.478], [9.37, 0.597, 7.924], [4.69, 0.577, 13.351], [8.494, 4.187, 7.617], [1.124, 5.967, 8.396], [9.398, 8.479, 6.971], [2.342, 7.92, 7.249], [1.857, 1.486, 6.882], [9.957, 3.441, 10.206], [2.722, 3.412, 10.385], [10.231, 10.091, 14.61], [8.135, 2.312, 12.433], [7.057, 4.287, 8.318], [9.792, 7.128, 10.116], [2.818, 5.676, 6.179], [5.484, 4.293, 8.662], [3.652, 5.576, 11.833], [4.62, 2.615, 6.405], [8.17, 0.663, 5.735], [8.886, 5.684, 7.201], [4.244, 9.532, 10.086], [8.427, 8.919, 12.983], [3.77, 8.43, 11.2], [1.88, 10.378, 6.651], [4.831, 0.439, 10.685], [0.393, 2.153, 10.304], [0.534, 6.194, 9.899], [4.791, 5.529, 7.868], [0.523, 4.454, 18.192], [6.942, 4.989, 16.133], [1.972, 9.331, 7.884], [1.638, 6.504, 6.929], [8.685, 3.169, 11.162], [2.318, 7.575, 13.128], [3.944, 4.09, 11.185], [9.27, 1.555, 6.601], [6.573, 7.714, 5.858], [0.927, 5.559, 19.406], [0.367, 1.914, 6.324], [4.869, 4.063, 5.673], [4.415, 2.881, 12.2], [4.868, 2.918, 8.007], [9.285, 6.987, 6.319], [3.149, 9.836, 8.876], [7.981, 3.307, 13.69], [9.59, 3.572, 8.645], [6.321, 9.27, 5.386], [2.192, 3.618, 15.611], [9.541, 9.507, 8.227], [2.285, 0.796, 11.153], [3.066, 2.214, 6.085], [1.797, 6.94, 10.627], [0.346, 6.641, 5.927], [4.367, 4.076, 21.122], [7.887, 4.365, 21.178], [9.46, 8.594, 21.192], [2.672, 0.71, 23.812], [6.203, 0.522, 21.734], [7.922, 9.802, 23.333], [4.585, 9.865, 21.125], [6.17, 7.397, 25.346], [9.566, 1.84, 20.013], [8.007, 0.486, 19.606], [0.402, 3.196, 19.216], [6.197, 1.898, 19.375], [9.671, 5.958, 23.823], [2.668, 4.584, 25.296], [7.925, 3.293, 24.919], [8.464, 7.325, 15.798], [4.423, 8.545, 24.917], [2.945, 6.999, 17.85], [0.923, 7.074, 23.53], [4.42, 1.829, 23.526], [4.422, 7.076, 23.528], [2.67, 9.834, 25.28], [6.499, 8.585, 20.873], [7.9, 9.889, 21.285], [2.537, 5.719, 21.61], [8.006, 3.097, 19.536], [6.443, 1.651, 17.492], [7.908, 5.911, 19.716], [9.67, 7.396, 25.346], [2.672, 5.957, 23.823], [2.691, 0.036, 21.548], [0.974, 4.248, 21.277], [6.256, 7.176, 18.007], [9.656, 0.587, 21.72], [6.171, 5.96, 23.82], [7.99, 6.18, 17.295], [9.676, 2.144, 25.339], [4.945, 0.234, 19.428], [7.922, 8.548, 24.918], [1.726, 4.082, 17.189], [7.927, 4.552, 23.34], [0.926, 1.828, 23.521], [0.917, 9.8, 23.332], [6.183, 3.21, 21.296], [6.174, 9.84, 25.289], [1.2, 8.094, 20.186], [4.427, 9.801, 23.334], [9.676, 4.586, 25.297], [0.814, 9.843, 21.116], [2.672, 2.14, 25.346], [6.211, 5.736, 21.686], [9.712, 4.989, 17.471], [4.417, 4.55, 23.34], [4.421, 3.293, 24.921], [4.147, 8.09, 20.299], [6.172, 4.587, 25.291], [2.722, 6.821, 19.771], [6.004, 6.889, 20.002], [9.829, 7.068, 20.016], [4.43, 5.581, 19.724], [7.92, 7.077, 23.529], [9.674, 0.709, 23.813], [6.172, 2.146, 25.342], [0.922, 8.544, 24.917], [6.172, 0.711, 23.814], [2.674, 7.394, 25.349], [9.671, 9.838, 25.288], [7.923, 1.828, 23.526], [0.463, 0.429, 19.54], [2.578, 3.138, 21.253], [0.924, 3.293, 24.919], [0.922, 4.549, 23.338], [7.881, 6.002, 13.743], [4.561, 3.07, 19.292], [4.521, 4.972, 17.148], [5.864, 8.989, 13.635], [0.293, 8.178, 16.196], [2.796, 4.987, 15.006], [5.916, 2.302, 15.139], [2.007, 0.878, 13.744], [9.687, 3.194, 21.519], [9.155, 7.801, 18.352], [4.037, 8.787, 17.062], [0.949, 3.012, 14.792], [0.062, 9.06, 11.467], [7.536, 0.13, 14.833], [0.946, 5.889, 13.997], [9.09, 1.02, 12.785], [9.731, 5.733, 21.631], [3.361, 2.525, 15.81], [9.326, 2.579, 15.802], [7.575, 9.723, 17.27], [2.796, 1.461, 18.371]]}, "run_times": ["melt and quench of 2 cells with the learned potential PET-MAD, 64 runs (165 atoms): 3,746 to 5,618 s each on 4 vCPUs (AMD EPYC).", "r²SCAN relaxation, 124 runs (165 atoms): 135 to 843 s each on 16 vCPUs (AMD EPYC, Intel Xeon).", "HSE06 single point, 4 runs (165 atoms): 507 to 550 s each on 16 vCPUs (AMD EPYC)."]}